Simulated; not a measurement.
{"formula": "LaPd8", "space_group": "I4/mmm", "property": "electric field gradients and quadrupole couplings", "method": {"name": "r²SCAN", "program": "our DFT code", "known_error": "In our tests on 74 crystals, 83 quadrupole couplings of various elements lay typically 10% from the measured ones, and within 25% four times in five, though small ones can be far off."}, "notes": ["The gradients are for atoms at rest. Vzz is the tensor's principal value of largest size. A coupling is the size of eQVzz/h, for the isotope's tabulated quadrupole moment Q (Stone, IAEA, INDC(NDS)-0833, 2021). A site's number counts its element's sites in the structure's order."], "caution": "Some of these results are doubtful; see the notes after them.", "values": {"sites": {"La": {"Vzz_1e21_V_per_m2": 3.09, "asymmetry": 0.0, "Vzz_axis": "along c", "isotope": "139La", "quadrupole_coupling_size_MHz": 15.4, "highest_NQR_line_MHz": 3.3}, "Pd1": {"Vzz_1e21_V_per_m2": -4.34, "asymmetry": 0.51, "isotope": "105Pd", "quadrupole_coupling_size_MHz": 69.2, "highest_NQR_line_MHz": 19.8}, "Pd2": {"Vzz_1e21_V_per_m2": 3.94, "asymmetry": 0.59, "isotope": "105Pd", "quadrupole_coupling_size_MHz": 62.9, "highest_NQR_line_MHz": 17.8}}}, "structure": {"cell": {"a": 8.586, "c": 4.032}, "sites": [["La", "2a", 0, 0, 0], ["Pd", "8h", 0.3265, 0.3265, 0], ["Pd", "8i", 0.3393, 0, 0]], "relaxed_in": "r²SCAN", "starting_structure": "a calculated one from the Alexandria database"}, "ground_state": {"method": "r²SCAN", "program": "our DFT code", "energy_above_hull_meV_per_atom": 49, "magnetic_order": "none"}, "notes_on_the_results": {"notes": ["The gradient at Pd1 and Pd2 is what is left of large parts that cancel. In our repeats of gradients over 0.3 × 10²¹ V/m² that passed our other checks, our DFT code's and VASP's sizes differed by over a quarter at 3 of 36 sites of Pd and 12 of 55 of Pt.", "At Pd1 and Pd2, a coarser mesh of k-points may change the gradient by up to a quarter, or by 0.04 × 10²¹ V/m² where it is small."]}, "run_times": {"this_property": ["Our DFT code, r²SCAN single point with electric field gradients (9 atoms, 2,880 k-points): 17 s on 16 vCPUs (AMD EPYC).", "Our DFT code, r²SCAN single point with electric field gradients (9 atoms, 1,296 k-points): 33 s on 4 vCPUs (AMD EPYC).", "Together these used 6.7 vCPU-minutes."]}}